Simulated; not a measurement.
{"property": "core-level binding energies and their shifts (XPS)", "surface": "α-cristobalite SiO₂(101) with 4.9 single silanols per nm²", "species": "What this step leaves on the surface.", "step": "Co-reactant's ligand exchange, on α-cristobalite SiO₂(101) with 4.9 single silanols per nm²: first Zr(NEtMe)₄ binds at O–H and loses NEtMe as HNEtMe; and in this step NH₃ replaces the grafted group's NEtMe with NH₂, releasing HNEtMe", "equation": "O–Zr(NEtMe)₃* + NH₃ → O–Zr(NH₂)(NEtMe)₂* + HNEtMe", "notation": "A star marks what is bound to the surface. The atoms before a grafted atom count the surface's hydrogens that its ligands have taken, and it may be bonded to more. NEtMe is ethylmethylamido.", "molecules": ["Zr(NEtMe)₄, tetrakis(ethylmethylamido)zirconium (TEMAZ)", "NH₃, ammonia", "HNEtMe, ethylmethylamine"], "structure_from": "r²SCAN+rVV10 in our DFT code relaxed it, after a search with a learned potential. Nothing here shows that the step occurs, and the product may have lower forms.", "series": ["Core levels after a step on several surfaces: first Zr(NEtMe)₄ binds at X–H and loses NEtMe as HNEtMe; and in this step NH₃ replaces the grafted group's NEtMe with NH₂, releasing HNEtMe, changing the surface", "Core levels after a step on α-cristobalite SiO₂(101) with 4.9 single silanols per nm²: first M(NEtMe)₄ binds at O–H and loses NEtMe as HNEtMe; and in this step NH₃ replaces the grafted group's NEtMe with NH₂, releasing HNEtMe, changing the central atom M", "Core levels after a step on α-cristobalite SiO₂(101) with 4.9 single silanols per nm²: first ZrL₄ binds at O–H and loses L as HL; and in this step NH₃ replaces the grafted group's L with NH₂, releasing HL, changing the ligand L", "Core levels after a step on α-cristobalite SiO₂(101) with 4.9 single silanols per nm²: first Zr(NEtMe)₄ binds at O–H and loses NEtMe as HNEtMe; and in this step HY replaces the grafted group's NEtMe with Y, releasing HNEtMe, changing the molecule HY"], "slab": "The slab was cut from the bulk crystal, with two sheets of tetrahedra. Its lowest layers are held at the bulk's places, and their cut bonds are capped with H. Its top was annealed with the learned potential PET-MAD-S 1.6, and r²SCAN+rVV10 then chose among several forms. Here its cell has 64 O, 32 Si, 33 H, Zr, 6 C and 3 N in all, on 1.63 nm², which makes 0.61 of the added species per nm².", "definition": "A binding energy is the energy that takes one electron out of that atom's core shell, with the other electrons relaxed and the nuclei held, as in the main line of an X-ray photoelectron spectrum (XPS). It counts from the clean face's vacuum level, with the substrate's own lines held where they are on the clean face, as spectra are aligned in practice. A measured spectrum counts from the sample's Fermi level, and so lies several eV lower, so it's the distances between the lines here, the substrate's included, that compare with one. A shift is this line less the other, so that a positive one is a higher binding energy. Its initial-state part is the change in the depth of the shell's Kohn–Sham level without a hole, and its final-state part is the rest, which is negative where the hole is better screened. Satellites, multiplets and vibrations are left out.", "method": "Plane-wave PAW DFT in VASP 6.6.1, in r²SCAN, HSE06 and PBEsol, all on that one structure, with a cutoff of 450 eV, real-space projectors, Gaussian smearing of 0.05 eV, the Γ point, and the Coulomb kernel cut off across the vacuum. The PAW files are O, Si_GW, H, Zr_sv, C and N_GW. Each energy is the difference of two self-consistent total energies, with and without the hole (ΔSCF). The hole is spherical and has no spin, and the rest of the core is frozen. The runs have no spin. The electron leaves the slab. Our own classical correction turns the thin slab, with a hole in every cell, into a thick solid with one hole. It treats the hole as a charge in a layered dielectric (after Komsa and Pasquarello, Phys. Rev. Lett. 110, 095505, 2013), whose permittivity is the slab's own answer to a field in r²SCAN. With a hole the bands' fillings are held, with few or no empty bands, so VASP's warnings of too few bands and of their order are expected. The energy is minimised until a step gains under 3 meV, or for at most 16 steps (twice, if those still gain over 30), in PBEsol from the ground state's orbitals, and then in each other functional from the last one's. That aims at the state which grows out of the ground state, though where the hole pulls an empty level down, electrons can drift into it. Charges are Bader's, from critic2, and count the hole's own. They're only a rough guide to a shift, since a hole makes its atom's basin swell, and the border between two atoms of one element moves easily. So a species' gain of Bader electrons overstates what the hole draws from the slab, most of all where its atom is bonded to the surface. A bond here is a distance within about 0.4 Å of the sum of two covalent radii.", "scale": "The calculation gives only differences, so each functional is made to match one measured line of each element, which no shift depends on: Zr 3d5/2 at 178.8 eV from the Fermi level in zirconium (as given by the X-Ray Data Booklet), with HSE06 made to match r²SCAN on ZrCl4 gas instead; N 1s at 405.52 eV in NH3 gas (as given by Jana and Herbert, 2023); C 1s at 290.84 eV in CH4 gas (as given by Wang and Chong, 2025); O 1s at 539.9 eV in H2O gas (as given by Ozaki et al., 2016); Si 2p3/2 at 107.1 eV in SiH4 gas (our estimate from the 107.3 eV that Ozaki et al., 2016 give for Si 2p, which we take for the doublet's centre). ", "known_errors": "Our lab check was on OH, water and small molecules on oxides, half of them on TiO₂. r²SCAN missed 14 measured shifts between two lines of one element in one sample by 0.30 eV on average, or 11% of their mean size (HSE06 by 0.31 eV and PBEsol by 0.29 eV), and by 1.1 at most, and had the right sign in 14 of the 14 of 0.2 eV or more. It missed 4 distances between lines of unlike elements by 0.34 eV on average, or 0.16% (HSE06 by 0.26 eV and PBEsol by 0.53 eV), and by 0.5 at most. That met our own marks. It had no case like this one, with such a species on this sort of substrate, so these values' errors may be larger. A transition metal's own line in a compound is less sure: r²SCAN missed 6 measured shifts of Ti, Cr, Fe and Co between gases by 0.45 eV on average, or 18% (HSE06 by 0.30 eV). The scale of Zr is set in a metallic crystal, and carries over to other materials less well. On such scales r²SCAN's binding energies of gases were off from measurements by -0.1 to +0.1 eV for Sn, -1.2 to -0.3 eV for Ti, -1.1 to -0.3 eV for Cr, +0.3 to +0.4 eV for Fe and +0.2 to +0.9 eV for Co (at most 0.3%), and no other element was tested. A distance between such a line and another element's has that error too, and shifts between like compounds should be surer. On the molecules by which we chose the PAW files, r²SCAN's shifts differed on average from those of all-electron PySCF, whose whole core relaxes, by 0.05 eV for Zr (2%; 4 molecules; 0.05 eV in the final-state part alone), 0.04 eV for N (1%; 8 molecules; 0.02 eV in the final-state part alone), 0.05 eV for C (1%; 10 molecules; 0.03 eV in the final-state part alone), 0.03 eV for O (2%; 8 molecules; 0.05 eV in the final-state part alone) and 0.18 eV for Si (7%; 6 molecules; 0.11 eV in the final-state part alone). In tests on a few insulators and semiconductors, a line moved by 0.03 eV on average and 0.16 at most with the holes twice as far apart, at the same coverage (21 holes, in PBEsol); by 0.03 eV on average and 0.10 at most with a thicker slab (9 holes, in PBEsol); by 0.01 eV on average and 0.08 at most with a finer k-mesh (15 holes, in PBEsol); by 0.03 eV on average and 0.13 at most with a cutoff of 600 eV and exact projectors (9 holes, in r²SCAN). Between our thin slabs of one compound, the distance of the substrate's own lines from each other varies by up to about 0.4 eV (0.7 in SrTiO₃). No shift of a surface species from a free molecule was checked against measurements, and such a one also has the error of the face's vacuum level. The lines are for this coverage, and include the field of the species in the other cells. In three PBEsol tests outside metals, a quarter of the coverage moved a line by 0.14 to 0.37 eV, or 14 to 27% of the species' change to the vacuum level. A line also depends on its structure: bonds 0.02 Å shorter moved one molecule's Hf 4f by 0.22 eV.", "substrate": {"about": "Its own lines are of a hole on one atom near the clean slab's middle, which is only 4 Å under its outermost atoms, moved by their initial-state shifts to the mean of that element's atoms there.", "binding_energy_eV": {"Si 2p3/2": {"r²SCAN": 108.64, "HSE06": 108.69, "PBEsol": 108.4}, "O 1s": {"r²SCAN": 537.97, "HSE06": 537.95, "PBEsol": 537.94}}, "electronic_permittivity_in_the_slab's_middle_in_r²SCAN": 2.2, "change_of_the_vacuum_level_from_the_clean_face's_in_r²SCAN_eV": -0.49}, "lines": [{"line": "Zr 3d5/2", "atom": "Zr1", "which_is": "Zr in C6H18N3Zr, bonded to 3 N, and to 2 O of the surface", "atoms_like_it_with_itself": 1, "bond_lengths_ang": {"N": [2.03, 2.05, 2.13], "surface O": [2.0, 2.56]}, "height_over_the_clean_face's_outermost_heavy_atom_ang": 1.4, "binding_energy_eV": {"r²SCAN": 186.2, "HSE06": 186.2, "PBEsol": 185.89}, "shifts": [{"from": "free Zr(NEtMe)4's Zr bonded to 4 N", "eV": {"r²SCAN": 1.04, "HSE06": 1.04, "PBEsol": 1.02}, "initial-state_part_in_r²SCAN_eV": 1.29, "final-state_part_in_r²SCAN_eV": -0.25}], "in_r²SCAN": {"bader_charge_without_and_with_the_hole_e": [2.46, 2.41], "species'_gain_of_bader_electrons_with_the_hole": 0.22, "correction_for_the_hole's_images_already_included_eV": 2.26}}, {"line": "N 1s", "atom": "N2", "which_is": "N in C6H18N3Zr, bonded to 2 H and Zr", "atoms_like_it_with_itself": 1, "bond_lengths_ang": {"H": [1.01, 1.02], "Zr": [2.13]}, "hydrogen_bonds": ["accepted from O, 1.65 Å from the H"], "height_over_the_clean_face's_outermost_heavy_atom_ang": 1.5, "binding_energy_eV": {"r²SCAN": 403.34, "HSE06": 403.36, "PBEsol": 403.38}, "shifts": [{"from": "free NH3's N bonded to 3 H", "eV": {"r²SCAN": -2.18, "HSE06": -2.16, "PBEsol": -2.14}, "initial-state_part_in_r²SCAN_eV": 0.13, "final-state_part_in_r²SCAN_eV": -2.31}], "in_r²SCAN": {"bader_charge_without_and_with_the_hole_e": [-1.44, -1.3], "species'_gain_of_bader_electrons_with_the_hole": 0.15, "correction_for_the_hole's_images_already_included_eV": 2.23}}, {"line": "C 1s", "atom": "C3", "which_is": "C in C6H18N3Zr, bonded to 2 H, N and C", "atoms_like_it_with_itself": 2, "bond_lengths_ang": {"H": [1.1, 1.1], "N": [1.46], "C": [1.53]}, "height_over_the_clean_face's_outermost_heavy_atom_ang": 2.2, "binding_energy_eV": {"r²SCAN": 290.69, "HSE06": 290.73, "PBEsol": 290.7}, "shifts": [{"from": "free Zr(NEtMe)4's C bonded to 2 H, N and C", "eV": {"r²SCAN": -0.09, "HSE06": -0.09, "PBEsol": -0.1}, "initial-state_part_in_r²SCAN_eV": 0.49, "final-state_part_in_r²SCAN_eV": -0.58}], "in_r²SCAN": {"bader_charge_without_and_with_the_hole_e": [0.46, -0.73], "species'_gain_of_bader_electrons_with_the_hole": 0.07, "range_of_the_like_atoms'_initial-state_shifts_from_this_one_eV": [0.0, 0.07], "correction_for_the_hole's_images_already_included_eV": 2.27}}, {"line": "N 1s", "atom": "N4", "which_is": "N in C6H18N3Zr, bonded to 2 C and Zr", "atoms_like_it_with_itself": 2, "bond_lengths_ang": {"C": [1.45, 1.46], "Zr": [2.03]}, "height_over_the_clean_face's_outermost_heavy_atom_ang": 2.7, "binding_energy_eV": {"r²SCAN": 402.85, "HSE06": 402.88, "PBEsol": 403.04}, "shifts": [{"from": "free Zr(NEtMe)4's N bonded to 2 C and Zr", "eV": {"r²SCAN": 0.2, "HSE06": 0.21, "PBEsol": 0.2}, "initial-state_part_in_r²SCAN_eV": 0.66, "final-state_part_in_r²SCAN_eV": -0.46}], "in_r²SCAN": {"bader_charge_without_and_with_the_hole_e": [-1.29, -1.21], "species'_gain_of_bader_electrons_with_the_hole": 0.12, "range_of_the_like_atoms'_initial-state_shifts_from_this_one_eV": [0.0, 0.08], "correction_for_the_hole's_images_already_included_eV": 2.3}}, {"line": "C 1s", "atom": "C5", "which_is": "C in C6H18N3Zr, bonded to 3 H and N", "atoms_like_it_with_itself": 2, "bond_lengths_ang": {"H": [1.09, 1.1, 1.1], "N": [1.45]}, "height_over_the_clean_face's_outermost_heavy_atom_ang": 4.0, "binding_energy_eV": {"r²SCAN": 290.79, "HSE06": 290.8, "PBEsol": 290.77}, "shifts": [{"from": "free Zr(NEtMe)4's C bonded to 3 H and N (the mean of 4 such atoms, at 290.77 eV in r²SCAN, which lie from 290.72 to 290.89)", "eV": {"r²SCAN": 0.02, "HSE06": 0.0, "PBEsol": 0.03}, "initial-state_part_in_r²SCAN_eV": 0.35, "final-state_part_in_r²SCAN_eV": -0.33}], "in_r²SCAN": {"bader_charge_without_and_with_the_hole_e": [0.44, -0.73], "species'_gain_of_bader_electrons_with_the_hole": 0.1, "range_of_the_like_atoms'_initial-state_shifts_from_this_one_eV": [0.0, 0.34], "correction_for_the_hole's_images_already_included_eV": 2.4}}, {"line": "C 1s", "atom": "C6", "which_is": "C in C6H18N3Zr, bonded to 3 H and C", "atoms_like_it_with_itself": 2, "bond_lengths_ang": {"H": [1.09, 1.09, 1.09], "C": [1.53]}, "height_over_the_clean_face's_outermost_heavy_atom_ang": 1.7, "binding_energy_eV": {"r²SCAN": 289.8, "HSE06": 289.81, "PBEsol": 289.8}, "shifts": [{"from": "free Zr(NEtMe)4's C bonded to 3 H and C", "eV": {"r²SCAN": -0.29, "HSE06": -0.29, "PBEsol": -0.29}, "initial-state_part_in_r²SCAN_eV": 0.31, "final-state_part_in_r²SCAN_eV": -0.6}], "in_r²SCAN": {"bader_charge_without_and_with_the_hole_e": [0.07, -1.07], "species'_gain_of_bader_electrons_with_the_hole": 0.05, "range_of_the_like_atoms'_initial-state_shifts_from_this_one_eV": [0.0, 0.23], "correction_for_the_hole's_images_already_included_eV": 2.24}}, {"line": "O 1s", "atom": "O7", "which_is": "surface O bonded to H and Si, and to Zr of the species", "atoms_like_it_with_itself": 1, "bond_lengths_ang": {"H": [0.97], "Si": [1.65], "species Zr": [2.56]}, "height_over_the_clean_face's_outermost_heavy_atom_ang": 0.0, "binding_energy_eV": {"r²SCAN": 538.97, "HSE06": 538.98, "PBEsol": 538.86}, "shifts": [{"from": "the substrate's own line", "eV": {"r²SCAN": 1.0, "HSE06": 1.03, "PBEsol": 0.92}, "initial-state_part_in_r²SCAN_eV": 0.83, "final-state_part_in_r²SCAN_eV": 0.17}], "in_r²SCAN": {"bader_charge_without_and_with_the_hole_e": [-1.52, null], "correction_for_the_hole's_images_already_included_eV": 2.11}}, {"line": "O 1s", "atom": "O8", "which_is": "surface O bonded to Si, and to Zr of the species", "atoms_like_it_with_itself": 1, "bond_lengths_ang": {"Si": [1.59], "species Zr": [2.0]}, "height_over_the_clean_face's_outermost_heavy_atom_ang": -0.3, "binding_energy_eV": {"r²SCAN": 536.24, "HSE06": 536.22, "PBEsol": 536.27}, "shifts": [{"from": "the substrate's own line", "eV": {"r²SCAN": -1.74, "HSE06": -1.73, "PBEsol": -1.67}, "initial-state_part_in_r²SCAN_eV": -1.0, "final-state_part_in_r²SCAN_eV": -0.74}], "in_r²SCAN": {"bader_charge_without_and_with_the_hole_e": [-1.5, -0.85], "correction_for_the_hole's_images_already_included_eV": 2.11}}], "agreement_of_the_functionals": {"shifts_whose_sign_they_agree_on": 6, "shifts_whose_sign_they_disagree_on": 0, "other_shifts_within_0.1_eV_of_zero_in_one_or_more": 2, "their_mean_span": "0.04 eV, or 4% of the shifts' mean size"}, "clean_face's_top_atoms'_binding_energies_in_r²SCAN_eV": ["O bonded to H and Si, 0.3 Å deep: 538.52", "O bonded to 2 Si, 1.3 Å deep: 538.13", "O bonded to 2 Si, 1.9 Å deep: 538.04", "O bonded to 2 Si, 2.9 Å deep: 537.98"], "structure": {"about": "In Å, with z along the outward normal. The atoms with lines are numbered, and the rest of the species and the slab's nearest atoms follow.", "cell_ang": [[12.857, 0.0, 0.0], [-2.052, 12.692, 0.0], [0.0, 0.0, 23.0]], "atoms": ["Zr1 0.00 0.00 0.00", "N2 0.41 2.09 0.12", "C3 -2.78 0.64 0.75", "N4 -1.58 -0.02 1.27", "C5 -1.78 -0.65 2.56", "C6 -3.88 -0.33 0.33", "O7 2.16 0.06 -1.36", "O8 -0.98 -0.41 -1.70", "H -4.27 -0.90 1.17", "H -3.50 -1.02 -0.42", "H -4.72 0.22 -0.11", "H -2.50 1.25 -0.11", "H -3.17 1.35 1.50", "H -0.84 -1.07 2.91", "H -2.51 -1.47 2.52", "H -2.13 0.07 3.31", "C -0.19 -3.25 0.22", "C 0.95 -2.79 1.12", "N 1.18 -1.36 0.99", "C 2.33 -0.91 1.74", "H -0.36 -4.32 0.32", "H 0.05 -3.05 -0.83", "H -1.13 -2.73 0.46", "H 1.86 -3.34 0.85", "H 0.72 -3.04 2.17", "H 3.26 -1.40 1.40", "H 2.23 -1.12 2.81", "H 2.47 0.17 1.63", "H 1.27 2.48 -0.25", "H 0.22 2.57 0.99", "H 2.54 -0.80 -1.14", "Si -1.26 -0.96 -3.16", "Si 2.52 0.73 -2.83", "H -0.77 2.80 -0.80", "H -3.76 2.88 -1.39", "O -1.53 3.24 -1.34", "O 1.21 1.59 -3.17", "O -0.42 -2.33 -3.39", "O -0.78 0.15 -4.26", "O 2.76 -0.43 -3.92", "O 3.81 1.70 -2.71", "O 2.71 -3.44 -1.71", "O -2.81 -1.37 -3.45", "H 3.62 -3.46 -1.40", "O -5.34 -1.51 -2.72", "O -1.61 -4.66 -2.73", "Si -0.55 -3.90 -3.69", "O 0.92 -4.51 -3.40", "O -4.68 2.87 -1.68", "O -4.15 0.83 -3.30", "Si -4.27 -0.74 -3.67", "Si 0.01 1.56 -4.27", "Si 2.46 -4.11 -3.18"]}, "run_times": ["the ground state of a slab in VASP, in PBEsol and then r²SCAN and then HSE06, with its answer to a field (139 atoms): 1,245 s on 16 vCPUs (Intel Xeon).", "a core hole of a slab in VASP, in PBEsol and then r²SCAN and then HSE06, 8 runs (139 atoms): 684 to 1,380 s each on 16 vCPUs (AMD EPYC)."]}